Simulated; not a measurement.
{"formula": "KCe2Cl6", "space_group": "C2/c", "property": "band gap", "method": {"name": "HSE06, without phonons or spin–orbit coupling", "program": "dft", "known_error": "We have no test on such magnets, and in our tests on 44 magnetic insulators of 3d metals HSE06 missed the measured gap by 0.7 eV on average."}, "notes": ["Coordinates of k are in the reciprocal axes of the conventional cell.", "The remaining notes are on the crystal's structure and ground state.", "r²SCAN+U can choose the wrong magnetic order, or give one to a crystal that really has none."], "caution": "The crystal's structure or ground state is in some doubt; see the notes after the results.", "values": {"band_gap_eV": 1.21, "gap_type": "indirect", "valence_top_at": "zone-boundary point k = (0.5, 0.5, −0.5)", "conduction_bottom_at": "zone-boundary point k = (1, 0, 0)", "least_direct_gap_eV": 1.26, "least_direct_gap_at": "zone-boundary point k = (0, 0, 0.5)", "sizes_of_the_largest_moments_within_atomic_spheres_μB": {"Ce": 1.24}}, "structure": {"cell": {"a": 17.216, "b": 8.957, "c": 7.994, "beta": 103.61}, "sites": [["K", "4e", 0, 0.1635, 0.25], ["Ce", "8f", 0.2431, 0.0047, 0.8717], ["Cl", "8f", 0.1182, 0.0011, 0.0584], ["Cl", "8f", 0.1712, 0.3133, 0.3379], ["Cl", "8f", 0.1735, 0.3165, 0.8331]], "relaxed_in": "r²SCAN+U (U = 1 eV on Ce)", "starting_structure": "a calculated one from the Alexandria database"}, "ground_state": {"method": "r²SCAN+U", "program": "dft", "energy_above_hull_meV_per_atom": 0, "band_gap_eV": 0.27, "magnetic_order": "antiferromagnetic", "kind_of_order_is_decided_in_this_method": false}, "notes_on_the_results": {"notes": ["The remaining notes are on the crystal's structure and ground state.", "The lowest calculated mixture of competing phases rests on the fitted energy of Ce, with which that metal's compounds are usually off by 0.1 eV for each of its atoms, and seldom by over 0.3. Alloys and other metal-rich compounds of Ce are left out in r²SCAN+U, and one of them might lower the mixture.", "The magnetic order is undecided, since the states that were compared may fill their orbitals differently.", "A distortion to a lower symmetry strains the crystal by up to 0.5% and shifts atoms by up to 0.07 Å, which is averaged out in the structure that is given."]}, "run_times": {"this_property": ["HSE06 single point with band energies, with its SCF unconverged, 2 runs (18 atoms, 18 k-points, spin-polarised): 81 s (bands at 7 k-points) and 1.9 min (bands at 6 k-points) on 32 vCPUs (Intel Xeon).", "HSE06 single point with band energies, 2 runs (18 atoms, 18 k-points, spin-polarised): 35 min (bands at 6 k-points) and 36 min (bands at 7 k-points) on 32 vCPUs (Intel Xeon).", "Together these used 39 vCPU-hours."]}}